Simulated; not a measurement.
{"formula": "In2Ru2O7", "space_group": "Fd-3m", "property": "relaxed structure and formation energy", "method": {"name": "r²SCAN", "program": "dft", "known_error": "On oxides and halides in our tests, it missed measured formation enthalpies by 0.07 eV per atom and volumes by 1% on average. Its competing phases and elements may have used one too. Put on one zero, their energies agreed within 0.13 meV per atom in nine of ten, but about one magnetic run in fifty ended in another state."}, "notes": ["A learned potential took the relaxation's first steps, and DFT finished it. No distortion of lower symmetry was looked for, except any that an order of spins or orbitals brings, so the crystal may be unstable against one.", "The hull is built from a list of measured and predicted phases of these elements, in the same method. Most of those were relaxed by a learned potential and then loosely by DFT, which in a few left the potential's cell as it was.", "In our tests the cohesive energies of 22 transition metals missed by 0.4 eV per atom on average, and a compound carries its elements' errors in proportion.", "A label such as O1 counts that element's sites, in the structure's order.", "The formation energy is relative to tetragonal In, hcp Ru and O₂ molecules.", "Our list of phases has no other structure of this formula, so none was compared.", "The calculation leaves out spin–orbit coupling, which is strong on Ru, and can change or remove the moments, and with them the order and any gap.", "r²SCAN can choose the wrong magnetic order, or give one to a crystal that really has none."], "caution": "Some of these results are doubtful; see the notes after them.", "values": {"formation_energy_eV_per_atom": -1.444, "energy_above_hull_meV_per_atom": 49, "cohesive_energy_eV_per_atom": 4.83, "band_gap_eV": 0.24, "gap_is_direct": false, "least_direct_gap_eV": 0.45, "density_g_per_cm3": 7.25, "volume_Å3_per_atom": 11.33, "magnetic_order": "antiferromagnetic", "kind_of_order_is_decided_in_this_method": false, "net_moment_μB_per_formula_unit": 0.0, "dimensions_of_bonding": 3, "is_polar": false, "nearest_neighbours_Å": {"Ru–O": 1.97, "In–O": 2.16}, "neighbours": {"In": "8 O (2 at 2.16 and 6 at 2.40 Å)", "Ru": "6 O at 1.97 Å [RuO₆ octahedron, angles 81 to 99°]", "O1": "4 In at 2.16 Å", "O2": "2 Ru at 1.97 Å (127° apart) and 2 In at 2.40 Å"}, "shortest_distances_of_other_pairs_Å": {"In–In": 3.53, "In–Ru": 3.53, "Ru–Ru": 3.53}, "lowest_mixture_of_other_formulas": [{"formula": "RuO2", "space_group": "P4_2/mnm", "share_of_atoms": 0.545, "formation_energy_eV_per_atom": -1.193, "structure_is_from": "the Materials Project"}, {"formula": "In2O3", "space_group": "Ia-3", "share_of_atoms": 0.455, "formation_energy_eV_per_atom": -1.851, "structure_is_from": "the Materials Project"}], "energy_above_that_mixture_meV_per_atom": 49}, "structure": {"origin_choice": 2, "cell": {"a": 9.99}, "sites": [["In", "16c", 0, 0, 0], ["Ru", "16d", 0.5, 0.5, 0.5], ["O", "8a", 0.125, 0.125, 0.125], ["O", "48f", 0.412, 0.125, 0.125]], "relaxed_in": "r²SCAN", "before_relaxation": {"source": "a calculated one from the Alexandria database", "space_group": "Fd-3m", "origin_choice": 2, "cell": {"a": 10.129}, "sites": [["In", "16c", 0, 0, 0], ["Ru", "16d", 0.5, 0.5, 0.5], ["O", "8a", 0.125, 0.125, 0.125], ["O", "48f", 0.4134, 0.125, 0.125]]}}, "notes_on_the_results": {"notes": ["Through its 8 O, In shares edges with 6 In and 6 Ru. Through its 6 O, Ru shares edges with 6 In, and corners with 6 Ru (Ru–O–Ru 127°).", "The relaxed crystal is itself among the listed phases, one built by analogy with a form of Tl₂Ru₂O₇.", "The magnetic order is undecided, since the states that were compared may fill their orbitals differently.", "In its magnetic order, a distortion shifts atoms by up to 0.02 Å, which is averaged out in the structure that is given.", "The band gap is indirect, from X to a point near k = (0.25, 0, 0). The least direct gap lies at X. Here k is in the reciprocal axes of the conventional cell.", "Without a U, the gap in r²SCAN of a compound with moments on an open d shell can be several times too narrow."]}, "run_times": {"relaxation_and_ground_state": ["The learned potential PET-MAD, first guess at the structure, which DFT may not use (22 atoms): 14 s on 4 vCPUs (AMD EPYC).", "r²SCAN single point, 12 runs: from 4 s (22 atoms, 4×4×4 k-mesh, light settings) to 3.6 min (44 atoms, 216 k-points, spin-polarised) on 4 vCPUs, summing to 10 min.", "r²SCAN relaxation (22 atoms, 6×6×6 k-mesh, spin-polarised, 5 steps): 4 s on one H100 GPU.", "r²SCAN relaxation, 3 runs (spin-polarised): from 24 s (22 atoms, 4×4×4 k-mesh, 4 steps) to 2.7 min (22 atoms, 6×6×6 k-mesh, 5 steps) on 4 vCPUs (AMD EPYC), summing to 5.5 min.", "r²SCAN single point with band energies (22 atoms, 432 k-points, bands at 96 k-points, spin-polarised): 24 s on 16 vCPUs (AMD EPYC).", "r²SCAN single point with band energies (22 atoms, 432 k-points, bands at 12 k-points, spin-polarised): 73 s on 4 vCPUs (Intel Xeon 6975P-C).", "Together these used 75 vCPU-minutes and 4 s of an H100."]}}